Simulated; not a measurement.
{"formula": "Sr2ZnGa4Ge3", "space_group": "P-4m2", "property": "optical response and colour of a metal", "method": {"name": "r²SCAN", "program": "dft", "known_error": "In our tests on 21 metals, its reflectance near 633 nm missed the measured one by 4 percentage points in the median, but by 19 to 28 in copper, TiN and AuAl₂, and in an earlier test by 38 in VN."}, "notes": ["The spectrum is that of independent particles, without local fields or spin–orbit coupling. The free electrons' damping isn't calculated, but taken as 0.1 eV. The transitions between bands are smeared by 0.1 eV, and their lifetimes, which would smooth peaks and dips, are left out.", "A reflectance is a flat surface's at normal incidence, and the colour is that of its mirror reflection in daylight. They and ε are means over polarisations. The film is free-standing and has that mean ε, and the sunlight is AM1.5G. The sphere is far smaller than the wavelength, and a value for a range is a mean over photon energy. The dip is the lowest clear local minimum from 390 to 750 nm, and its place is only rough.", "The lowest plasmon is taken as the first energy at which ε₁ rises through zero with an ε₂ under 2, or under 5 if that zero is sharp. The strongest peak of energy loss can lie far higher. Over 8 eV ε₁ often grazes zero, so the plasmon can be many eV wide, and another zero could have counted. Its energy hasn't been tested against measurement."], "values": {"unscreened_plasma_energy_of_free_electrons_eV": 5.12, "least_unscreened_plasma_energy_over_polarisations_eV": 1.24, "polarisation_of_plasmon_and_onset": "across c", "lowest_plasmon_eV": 13.29, "interband_onset_eV": null, "reflectance_percent": {"450 nm": 60, "550 nm": 63, "633 nm": 61, "650 nm": 61}, "permittivity_at_633_nm": {"ε1": -0.03, "ε2": 27}, "dip_in_reflectance": {"wavelength_nm": 410, "reflectance_percent": 56}, "interband_ε2": {"0.5 eV": 45, "0.75 eV": 28, "1 eV": 32, "1.25 eV": 27, "1.5 eV": 27, "2 eV": 27, "3 eV": 17, "5 eV": 6.5}, "plasmonic_quality_−ε1/ε2_at_633_nm": 0.0, "colour_CIELAB": {"L*": 83, "a*": -1, "b*": 3, "C*": 3}, "sunlight_absorbed_by_an_opaque_piece_percent": 37, "daylight_through_a_10_nm_film_percent": 18, "width_of_hyperbolic_range_eV": 0.26, "absorption_of_a_small_sphere_in_water_um2_per_um3": {"400 to 700 nm": 12, "700 to 1350 nm": 3.7}, "mean_interband_ε2_from_800_to_2500_nm": 31}, "structure": {"cell": {"a": 4.607, "c": 10.081}, "sites": [["Sr", "2g", 0, 0.5, 0.2429], ["Zn", "1a", 0, 0, 0], ["Ga", "1c", 0.5, 0.5, 0.5], ["Ga", "1d", 0, 0, 0.5], ["Ga", "2g", 0, 0.5, 0.8758], ["Ge", "1b", 0.5, 0.5, 0], ["Ge", "2g", 0, 0.5, 0.6241]], "relaxed_in": "r²SCAN", "starting_structure": "a calculated one from the Alexandria database"}, "ground_state": {"method": "r²SCAN", "program": "dft", "energy_above_hull_meV_per_atom": 74, "magnetic_order": "none"}, "notes_on_the_results": {"notes": ["The free electrons' plasma energy is 5.12 eV (6.2 across c and 1.2 along c). The plasmon is given for light polarised across c, where the crystal conducts best. With the transitions between bands, the lowest plasmon lies at 13.29 eV, where that polarisation's ε₁ rises through zero and ε₂, with the free electrons' part, is 0.23.", "Up to 8 eV, the mean ε₂ of the transitions between bands has a local peak of 45 at 0.4 eV. For light polarised across c, the ε₂ of the transitions between bands is already over 1 at 0.3 eV, the lowest energy that is looked at, so no onset is given. A clear window, in which it stays under 1 just above the plasmon, is looked for only where the plasmon lies under 5 eV.", "At 633 nm, by axis, ε is −8.9 + 27i across c and 18 + 27i along c. Depending on the polarisation, it reflects 65% across c and 54% along c, a contrast of 11 points.", "The absorption of a small sphere of it in water has no strong, clear peak between 0.5 and 5 eV, but rises to 67 μm² per μm³ by 5 eV. The sphere's plasmon needs ε₁ near −3.5 and a small ε₂.", "From 0.3 eV, the lowest energy that is looked at, to 0.56 eV the crystal is hyperbolic: ε₁ is negative for one polarisation and positive for another, and in both larger in size than ε₂. The loss matters least at 0.30 eV, where ε is −319 + 181i across c and 32 + 16i along c. Its upper end is set by the positive ε₁, and just beyond it ε is 30 + 30i along c."]}, "run_times": {"this_property": ["r²SCAN single point with independent-particle optics (10 atoms, 294 k-points, 147-point k-mesh for the optics, 136 bands, k·p interpolation between the k-points): 63 s on 4 vCPUs (AMD EPYC)."]}}